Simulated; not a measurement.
{"formula": "CoInSn3", "space_group": "C2/m", "property": "Mössbauer parameters", "of": {"nucleus": "119Sn"}, "method": {"name": "r²SCAN", "program": "dft", "known_error": "In our tests its isomer shifts missed 27 measured ones by 0.12 mm/s on average, and its splittings were typically a quarter off, and too large for tin(II)."}, "notes": ["The parameters are for atoms at rest. Velocities are for the γ ray of 23.87 keV. The splitting has the sign of eQVzz, for the excited level's tabulated quadrupole moment Q of −132 mb (Stone, IAEA, INDC(NDS)-0833, 2021). A site's number counts its element's sites in the structure's order.", "The isomer shift is against CaSnO₃ or SnO₂, from the density at the nucleus by a straight line that is fitted to the measured shifts of 27 sites. How well it ranks similar crystals hasn't been tested.", "Spin–orbit coupling is left out, which can move the gradients at and beside In and Sn. In our tests it moved some heavy elements' by next to nothing, and Bi's in Bi₂Se₃ by over half.", "The remaining notes are on the crystal's structure and ground state.", "r²SCAN puts the magnetic metals Cr, Fe and Co too low in energy beside many of their compounds, so one that has been made can seem unstable, most of all where that element is among its competing phases. r²SCAN puts grey tin, the reference for Sn, about 0.1 eV per atom too far below white tin, the metal (against the real difference in Mehl et al., arXiv:2010.07168). So a metal's formation energy can be about 0.1 eV too high for each Sn atom, as our fit to measured intermetallics also finds, with a wide scatter. That changes its energy above the hull only where elemental Sn is a competing phase."], "values": {"sites": {"Sn1": {"isomer_shift_mm_per_s": 2.37, "quadrupole_splitting_mm_per_s": -1.36, "Vzz_1e21_V_per_m2": 15.2, "asymmetry": 0.69, "Vzz_axis": "along b"}, "Sn2": {"isomer_shift_mm_per_s": 2.3, "quadrupole_splitting_mm_per_s": -1.35, "Vzz_1e21_V_per_m2": 15.3, "asymmetry": 0.61, "Vzz_axis": "at 87° to its shortest bond (to Co)"}}, "mean_isomer_shift_mm_per_s": 2.32}, "structure": {"cell": {"a": 10.523, "b": 8.216, "c": 6.549, "beta": 128.05}, "sites": [["Co", "4i", 0.2416, 0, 0.3735], ["In", "4i", 0.448, 0, 0.2358], ["Sn", "4i", 0.061, 0, 0.8426], ["Sn", "8j", 0.2364, 0.3045, 0.2707]], "relaxed_in": "r²SCAN", "starting_structure": "a calculated one from the Alexandria database"}, "ground_state": {"method": "r²SCAN", "program": "dft", "energy_above_hull_meV_per_atom": 130, "magnetic_order": "none"}, "notes_on_the_results": {"notes": ["By Löwdin's projections, Sn1's valence shell holds 1.55 s and 2.45 p electrons, of which the p orbital along the axis of Vzz holds 0.74 electrons, and the two across it 0.86 each on average; Sn2's valence shell holds 1.50 s and 2.49 p electrons, of which the p orbital along the axis of Vzz holds 0.76 electrons, and the two across it 0.86 each on average. These counts move charge from anions to cations, so they compare only between sites with like neighbours, and to about 0.03 electron. In our tests an imbalance of under 0.2 electron followed the gradient poorly. In a few test crystals an s electron was worth about +3.6 mm/s of shift, and a p electron −0.4."]}, "run_times": {"this_property": ["r²SCAN single point with electric field gradients, 2 runs (10 atoms): 27 s (864 k-points) and 47 s (1,872 k-points) on 16 vCPUs (AMD EPYC).", "r²SCAN single point (10 atoms, 384 k-points): 22 s on 16 vCPUs (AMD EPYC).", "Together these used 26 vCPU-minutes."]}}